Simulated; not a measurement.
{"series": "CHCH(C)O* → CHCHO* + C*, on the clean faces of conductors", "what_changes": "the face", "about": "These values are gathered from the members' own records, and the series may have further members that aren't given here. A pair of members is compared in the methods that have both. The methods disagree on it if two put it in opposite orders, each by more than any stated margin, and it's otherwise too close to tell if one is within that margin. Signs are counted likewise. A percentage is null where the mean size is within the margin. Agreement between methods doesn't show that they're right.", "quantities": [{"quantity": "the reaction's energy, in eV", "methods_and_checks": ["Plane-wave PAW DFT. rev-vdW-DF2 made the structures and vibrations, from starts that learned potentials proposed, and r²SCAN+rVV10, optB88-vdW and RPBE are single points on those structures. optB88-vdW is close kin to rev-vdW-DF2, so their agreement shows little, and RPBE has no dispersion, so it binds large fragments too weakly. A star marks what is adsorbed. Each fragment is alone in its cell on a clean face, where a film that grows is crowded and rough. Energies are electronic, with no zero-point energy unless they say so. Against 9 binding energies of H, O and small molecules on Ru, Rh and Ir, derived from measurements, the mean absolute error was 0.33 eV (29% of the mean size) in rev-vdW-DF2, 0.49 (43%) in r²SCAN+rVV10, 0.33 (29%) in optB88-vdW and 0.29 (25%) in RPBE. In rev-vdW-DF2, all of them were too strong. RPBE's error is mostly that of NH₃ and two alkanes, which it binds too weakly or not at all. In rev-vdW-DF2, 7 differences between them of over 0.2 eV (0.61 on average) were 25% off, and 100% had the right sign. So rev-vdW-DF2 missed our pass mark (0.2 eV and 25%, with differences under 50% off and 85% right in sign). Trends between faces are barely tested. No measured case had a halogen, a precursor or a large ligand, or was on Mo or a compound."], "members": [{"member": "Ir(211)", "rev-vdW-DF2": -0.68, "r²SCAN+rVV10": -0.69, "optB88-vdW": -0.8, "RPBE": -0.94}, {"member": "Mo(111)", "rev-vdW-DF2": 0.22, "r²SCAN+rVV10": 0.23, "optB88-vdW": 0.1, "RPBE": -0.07}, {"member": "Rh(211)", "rev-vdW-DF2": -0.89, "r²SCAN+rVV10": -0.99, "optB88-vdW": -0.89, "RPBE": -1.12}], "agreement": {"margin": 0.05, "all methods but RPBE": {"on_each_member's_sign": {"agree": 3, "disagree": 0}, "on_each_pair's_order": {"agree": 3, "disagree": 0}}, "all methods": {"on_each_member's_sign": {"agree": 2, "disagree": 1}, "on_each_pair's_order": {"agree": 3, "disagree": 0}}, "r²SCAN+rVV10 against rev-vdW-DF2": {"on_each_member's_sign": {"agree": 3, "disagree": 0}, "on_each_pair's_order": {"agree": 3, "disagree": 0}, "mean_difference": -0.0333, "mean_absolute_difference_as_percent_of_the_mean_size": 6.7, "mean_absolute_difference_in_changes_between_members_as_percent_of_their_mean_size": 9.9}, "optB88-vdW against rev-vdW-DF2": {"on_each_member's_sign": {"agree": 3, "disagree": 0}, "on_each_pair's_order": {"agree": 3, "disagree": 0}, "mean_difference": -0.08, "mean_absolute_difference_as_percent_of_the_mean_size": 13.4, "mean_absolute_difference_in_changes_between_members_as_percent_of_their_mean_size": 10.8}, "RPBE against rev-vdW-DF2": {"on_each_member's_sign": {"agree": 2, "disagree": 1}, "on_each_pair's_order": {"agree": 3, "disagree": 0}, "mean_difference": -0.26, "mean_absolute_difference_as_percent_of_the_mean_size": 43.6, "mean_absolute_difference_in_changes_between_members_as_percent_of_their_mean_size": 5.4}}}, {"quantity": "the barrier, as the rise from the reactants to the highest of them, the top and the products, in eV", "methods_and_checks": ["Plane-wave PAW DFT. rev-vdW-DF2 made the structures and vibrations, from starts that learned potentials proposed, and r²SCAN+rVV10, optB88-vdW and RPBE are single points on those structures. optB88-vdW is close kin to rev-vdW-DF2, so their agreement shows little, and RPBE has no dispersion, so it binds large fragments too weakly. A star marks what is adsorbed. Each fragment is alone in its cell on a clean face, where a film that grows is crowded and rough. Energies are electronic, with no zero-point energy unless they say so. Against 15 barriers of small molecules on Ru, Rh, Ir and NiAl, derived from measurements (three are those of functionals that match molecular beams, one of them RPBE), the mean absolute error was 0.41 eV (46% of the mean size) in rev-vdW-DF2, 0.50 (55%) in r²SCAN+rVV10, 0.35 (39%) in optB88-vdW and 0.16 (18%) in RPBE. On average rev-vdW-DF2 put the 7 from the gas 0.56 eV (77%) too low, the 5 splittings on the surface 0.29 eV (31%) too low and the 3 recombinations 0.28 eV (22%) too high. In rev-vdW-DF2, 29 differences between them of over 0.2 eV (0.87 on average) were 58% off, and 86% had the right sign. So rev-vdW-DF2 missed our pass mark (0.2 eV and 25%, with differences under 50% off and 85% right in sign). RPBE met it. Trends between faces are barely tested. No measured case had a halogen, a precursor or a large ligand, or was on Mo or a silicide."], "members": [{"member": "Ir(211)", "rev-vdW-DF2": 0.56, "r²SCAN+rVV10": 0.63, "optB88-vdW": 0.52, "RPBE": 0.59}, {"member": "Mo(111)", "rev-vdW-DF2": 0.96, "r²SCAN+rVV10": 0.95, "optB88-vdW": 0.92, "RPBE": 0.9}, {"member": "Rh(211)", "rev-vdW-DF2": 0.43, "r²SCAN+rVV10": 0.41, "optB88-vdW": 0.41, "RPBE": 0.42}], "agreement": {"margin": 0.05, "all methods but RPBE": {"on_each_member's_sign": {"agree": 3, "disagree": 0}, "on_each_pair's_order": {"agree": 3, "disagree": 0}}, "all methods": {"on_each_member's_sign": {"agree": 3, "disagree": 0}, "on_each_pair's_order": {"agree": 3, "disagree": 0}}, "r²SCAN+rVV10 against rev-vdW-DF2": {"on_each_member's_sign": {"agree": 3, "disagree": 0}, "on_each_pair's_order": {"agree": 3, "disagree": 0}, "mean_difference": 0.0133, "mean_absolute_difference_as_percent_of_the_mean_size": 5.1, "mean_absolute_difference_in_changes_between_members_as_percent_of_their_mean_size": 17.0}, "optB88-vdW against rev-vdW-DF2": {"on_each_member's_sign": {"agree": 3, "disagree": 0}, "on_each_pair's_order": {"agree": 3, "disagree": 0}, "mean_difference": -0.0333, "mean_absolute_difference_as_percent_of_the_mean_size": 5.1, "mean_absolute_difference_in_changes_between_members_as_percent_of_their_mean_size": 3.8}, "RPBE against rev-vdW-DF2": {"on_each_member's_sign": {"agree": 3, "disagree": 0}, "on_each_pair's_order": {"agree": 3, "disagree": 0}, "mean_difference": -0.0133, "mean_absolute_difference_as_percent_of_the_mean_size": 5.1, "mean_absolute_difference_in_changes_between_members_as_percent_of_their_mean_size": 17.0}}}]}